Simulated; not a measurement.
{"formula": "Nb3SeI3Br4", "space_group": "P3m1", "property": "relaxed structure and formation energy", "method": {"name": "r²SCAN+rVV10", "program": "dft", "known_error": "On layered crystals in our tests, it missed measured formation enthalpies by 0.08 eV per atom and volumes by 1.9% on average. Its competing phases and elements may have used any of our builds. Put on one zero, their energies agreed within 0.13 meV per atom in nine of ten, but about one magnetic run in fifty ended in another state."}, "notes": ["A learned potential took the relaxation's first steps, and DFT finished it. No distortion of lower symmetry was looked for, except any that an order of spins or orbitals brings, so the crystal may be unstable against one.", "The values with spin–orbit coupling rest on a further run, with no atom moved. All the others leave it out.", "In our tests the cohesive energies of 22 transition metals missed by 0.4 eV per atom on average, and a compound carries its elements' errors in proportion.", "A label such as Br1 counts that element's sites, in the structure's order.", "The formation energy is relative to bcc Nb, trigonal Se, solid I₂ and solid Br₂.", "Our list of phases has no other structure of this formula, so none was compared."], "caution": "Some of these results are doubtful; see the notes after them.", "values": {"formation_energy_eV_per_atom": -0.97, "energy_above_hull_meV_per_atom": 14, "cohesive_energy_eV_per_atom": 4.0, "band_gap_eV": 0.87, "gap_is_direct": true, "least_direct_gap_eV": 0.87, "density_g_per_cm3": 5.64, "volume_Å3_per_atom": 28.3, "magnetic_order": "none", "formation_energy_with_spin_orbit_eV_per_atom": -0.963, "band_gap_with_spin_orbit_eV": 0.82, "least_direct_gap_with_spin_orbit_eV": 0.82, "dimensions_of_bonding": 2, "is_polar": true, "nearest_neighbours_Å": {"Nb–Se": 2.52, "Nb–Br": 2.57, "Nb–I": 2.88}, "neighbours": {"Nb": "1 Se at 2.52 Å, 3 Br (2 at 2.57 and 1 at 2.90 Å), 2 I at 2.88 Å and 2 Nb at 2.92 Å [NbSeBr₃I₂ octahedron, uneven bonds, angles 78 to 109°]", "Se": "3 Nb at 2.52 Å", "I": "2 Nb at 2.88 Å (102° apart)", "Br1": "3 Nb at 2.90 Å", "Br2": "2 Nb at 2.57 Å (69° apart)"}, "lowest_mixture_of_other_formulas": [{"formula": "Nb3SeI4Br3", "space_group": "P3m1", "share_of_atoms": 0.75, "formation_energy_eV_per_atom": -0.927, "structure_is_from": "OQMD"}, {"formula": "Nb3SeBr7", "space_group": "P3m1", "share_of_atoms": 0.25, "formation_energy_eV_per_atom": -1.156, "structure_is_by_analogy": true}], "energy_above_that_mixture_meV_per_atom": 14}, "structure": {"cell": {"a": 7.386, "c": 6.589}, "sites": [["Nb", "3d", 0.1319, 0.8681, 0], ["Se", "1a", 0, 0, 0.2837], ["I", "3d", 0.5023, 0.4977, 0.2424], ["Br", "1b", "1/3", "2/3", 0.7967], ["Br", "3d", 0.8334, 0.1666, 0.746]], "relaxed_in": "r²SCAN+rVV10", "before_relaxation": {"source": "a calculated one, made by putting other elements into a structure from the Materials Project or the Crystallography Open Database and relaxing it with the learned potential PET-OMat", "space_group": "P3m1", "cell": {"a": 7.47, "c": 7.069}, "sites": [["Nb", "3d", 0.1323, 0.8677, 0], ["Se", "1a", 0, 0, 0.2662], ["I", "3d", 0.5027, 0.4973, 0.2244], ["Br", "1b", "1/3", "2/3", 0.8105], ["Br", "3d", 0.8357, 0.1643, 0.7598]]}}, "notes_on_the_results": {"notes": ["The hull is built from a list of measured and predicted phases of these elements, in the same method. Most of those were relaxed by a learned potential and then loosely by DFT, which in a few left the potential's cell as it was. Where a further search of such a phase's structure and magnetic order ended lower and lowers the hull, that result counts.", "Through its 1 Se, 2 I and 3 Br, Nb shares edges with 4 Nb.", "The strongest bonds, judged by their lengths, form layers, and the shortest contact between those is Se–Br at 3.72 Å.", "No lower state came from starting with parallel or opposed spins.", "The band gap is direct, at Γ. The valence bands are as high at a point near k = (0.33, 0, 0.06), to within 0.01 eV. Here k is in the reciprocal axes of the conventional cell.", "At its size, the gap in r²SCAN+rVV10 is typically 20 to 40% too narrow, by our tests, and can be under half the real one."]}, "run_times": {"relaxation_and_ground_state": ["The learned potential PET-MAD, first guess at the structure, which DFT may not use (11 atoms): 18 s on 4 vCPUs (AMD EPYC).", "r²SCAN+rVV10 single point, 5 runs (11 atoms): from 9 s (48 k-points, light settings) to 38 s (48 k-points, spin-polarised, light settings) on 4 vCPUs (Intel Xeon), summing to 1.7 min.", "r²SCAN+rVV10 relaxation, 2 runs (11 atoms): 9 s (150 k-points, 2 steps) and 13 s (80 k-points, 7 steps) on 16 vCPUs (AMD EPYC).", "r²SCAN+rVV10 single point with band energies, 2 runs (11 atoms, 5×5×5 k-mesh): 12 s (bands at 41 k-points) and 13 s (bands at 75 k-points) on 16 vCPUs (AMD EPYC).", "r²SCAN+rVV10+SOC single point with band energies (11 atoms, 48 k-points, bands at 11 k-points): 14 s on 16 vCPUs (AMD EPYC).", "Together these used 24 vCPU-minutes."]}}